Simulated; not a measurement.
{"formula": "Rb3KZn2F9", "space_group": "P-3m1", "property": "magnetic ground state among collinear orders", "method": {"name": "r²SCAN", "program": "dft", "known_error": "On oxides and halides that come out as metals without a U in our tests, it told rightly whether a magnet has a net moment or is an antiferromagnet in 25 of 44, and gave moments to 32 of 38 that have no magnetic order. Its competing phases and elements may have used any of our builds. Put on one zero, their energies agreed within 0.13 meV per atom in nine of ten, but about one magnetic run in fifty ended in another state."}, "notes": ["The moments are spins alone, and a site's is that within a sphere whose radius is about 0.4 of its atom's shortest bond.", "A label such as F1 counts that element's sites, in the structure's order.", "Without a U, r²SCAN can turn an insulating oxide or halide with moments into a metal.", "r²SCAN can give a metal moments that are too large, or that the real one lacks, and can choose the wrong order."], "caution": "Some of these results are doubtful; see the notes after them.", "structure": {"cell": {"a": 5.987, "c": 7.655}, "sites": [["Rb", "1a", 0, 0, 0], ["Rb", "2d", "1/3", "2/3", 0.3308], ["K", "1b", 0, 0, 0.5], ["Zn", "2d", "1/3", "2/3", 0.853], ["F", "3e", 0.5, 0, 0], ["F", "6i", 0.1811, 0.8189, 0.7086]], "relaxed_in": "r²SCAN", "starting_structure": "a calculated one from the Alexandria database"}, "values": {"magnetic_order": "ferromagnetic", "kind_of_order_is_decided_in_this_method": false, "net_moment_μB_per_formula_unit": 1.0, "magnetisation_T": 0.049, "site_moments_μB": {"Zn": 0.16, "F1": 0.09, "F2": 0.07}, "spin_polarisation_at_fermi_level_percent": -100, "whole_band_gap_of_the_insulating_spin_eV": 6.19, "list_of_orders": [{"order": "parallel spins", "energy_meV_per_magnetic_atom": 0}, {"order": "spins opposed in all of the Zn–Zn pairs at 6.41 Å", "energy_meV_per_magnetic_atom": 0.5}, {"order": "no moments", "energy_meV_per_magnetic_atom": 41}]}, "ground_state": {"method": "r²SCAN", "program": "dft", "energy_above_hull_meV_per_atom": 11}, "notes_on_the_results": {"notes": ["By their coarse meshes of k-points, the list's energies can be several meV off.", "The polarisation is averaged over about 0.1 eV, and is negative since it favours the minority spin.", "The magnetic order is undecided, since the lowest states are too close to rank with confidence. One of them has opposed spins and no net moment, and the values are for another. The pairs that F bridges at over 140° are Zn–F–Zn at 4.12 Å (180°).", "This is the lowest state found from 13 collinear starts. The list's distances and energies, per Zn, are from rougher runs with fewer k-points, on the structure relaxed from parallel spins. With the full k-points, and relaxed only where that promised a gain, the best other state lies 1.8 meV per Zn higher.", "The Zn ions lie on a symmetry axis and, by a rough count from the net moment, may have their d level partly filled. Uniform strains that split it led to no clearly lower state, but no run started from a Jahn–Teller distortion that alternates from ion to ion. So r²SCAN could have missed a gap that needs such a distortion, or an order of the orbitals or charges.", "The ground state's Fermi level lies about 0.2 eV below a gap of about 5.7 eV, with 1 hole between them for every 15 atoms. It is a half-metal, with its gap in the majority spin."]}}